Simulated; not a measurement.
{"formula": "GdI3·9H2O", "space_group": "Pmmn", "property": "magnetic ground state among collinear orders", "method": {"name": "r²SCAN+rVV10", "program": "dft", "known_error": "On compounds whose moments are Gd's in our tests, it told rightly whether a magnet has a net moment or is an antiferromagnet in 74 of 88, and gave a net moment to 14 of the 68 antiferromagnets. Its competing phases and elements may have used any of our builds. Put on one zero, their energies agreed within 0.13 meV per atom in nine of ten, but about one magnetic run in fifty ended in another state."}, "notes": ["The moments are spins alone, and a site's is that within a sphere whose radius is about 0.4 of its atom's shortest bond.", "The values with spin–orbit coupling rest on a further run, with no atom moved and the spins started along c. All the others leave it out.", "In a crystal of molecules, the gap in r²SCAN+rVV10 was typically 35 to 45% narrower than by G₀W₀ in our tests.", "With spin–orbit coupling a gap in r²SCAN+rVV10 is usually too narrow, so it needn't be nearer the real one than the gap without."], "caution": "Some of these results are doubtful; see the notes after them.", "values": {"magnetic_order": "ferromagnetic", "kind_of_order_is_decided_in_this_method": false, "net_moment_μB_per_formula_unit": 7.0, "magnetisation_T": 0.21, "site_moments_μB": {"Gd": 6.91}, "with_spin_orbit": {"sizes_of_spin_moments_μB": {"Gd": 6.88}, "net_spin_moment_μB_per_formula_unit": 6.97}, "without_it_on_the_same_k_points": {"sizes_of_spin_moments_μB": {"Gd": 6.91}, "net_spin_moment_μB_per_formula_unit": 7.0}}, "structure": {"origin_choice": 2, "cell": {"a": 7.796, "b": 11.461, "c": 8.771}, "sites": [["Gd", "2a", 0.25, 0.25, 0.1578], ["O", "2a", 0.25, 0.25, 0.8784], ["O", "4e", 0.25, 0.063, 0.2907], ["O", "4f", 0.0431, 0.25, 0.3659], ["O", "8g", 0.0364, 0.1195, 0.0546], ["H", "4e", 0.25, 0.0532, 0.4013], ["H", "4e", 0.25, 0.1815, 0.8124], ["H", "4e", 0.25, 0.5157, 0.2498], ["H", "8g", 0.03, 0.6822, 0.6177], ["H", "8g", 0.0357, 0.6468, 0.0291], ["H", "8g", 0.0397, 0.5768, 0.8768], ["I", "2b", 0.25, 0.75, 0.2144], ["I", "4e", 0.25, 0.5107, 0.6704]], "relaxed_in": "r²SCAN+rVV10", "starting_structure": "a measured one from the Crystallography Open Database"}, "ground_state": {"method": "r²SCAN+rVV10", "program": "dft", "energy_above_hull_meV_per_atom": 0}, "notes_on_the_results": {"notes": ["The magnetic order is undecided, since the lowest states are too close to rank with confidence. One of them has opposed spins and no net moment, and the values are for another. The spins lie 7.5 Å or more apart and hardly couple, so they would be paramagnetic at all but the lowest temperatures.", "This is the lowest state found from six collinear starts. With the full k-points, and relaxed only where that promised a gain, the best other state, in which the share of Gd–Gd pairs that are opposed is all at 7.46 Å and none at 8.77 Å, lies within 0.1 meV per Gd of it.", "The ground state's band edges weren't searched for again with spin–orbit coupling, so its gap with that may be too wide."]}}